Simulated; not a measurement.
{"formula": "C14H10Cl2O2", "space_group": "P-1", "property": "orbital make-up of the electronic states", "method": {"name": "r²SCAN+rVV10, with Löwdin's projections of the states", "program": "our DFT code", "known_error": "In our tests on 61 crystals, our DFT code and VASP agreed within 0.05 eV on a centre and 1 point on a share nine times in ten, but another choice of orbitals often changes a share by 10 to 60% of itself, and typically moves a centre by 0.1 eV, or by 0.3 for an early metal's d and 0.7 for a metal's p."}, "notes": ["Our DFT code projects the states on free atoms' orbitals, made orthogonal by Löwdin's method, and our own script averages over energy, so counts and shares are approximate.", "A shell's centre is the mean energy of the middle 80% of its filled states, over all its element's atoms, and its marks are the means around their 10% and 90% points. Its count includes its share of the bonds, so a formally empty shell has one too.", "What a shell has below the lowest energy that is counted, as in the 2s bands of N, O and F, is left out, so its count can be short.", "Energies are from the valence-band top, and states are counted down to −12 eV. A shell may have gaps between its marks, so its centre is a mean and needn't be a level. Weight in a distant band can pull a mark far out, and the centre too.", "The shares of the highest filled and the lowest empty state are means over any states that are degenerate with them. Those within 0.3 eV can differ, since a flatter band nearby can outweigh that state.", "The rest of the states lies in shells that aren't named, such as most elements' outer s, or in no orbital, as between the atoms.", "The remaining notes are on the crystal's structure and ground state.", "In a crystal of molecules, the gap in r²SCAN+rVV10 was typically 35 to 45% narrower than by G₀W₀ in our tests."], "values": {"filled_shells": {"C 2p": {"electrons_per_atom": 2.7, "centre_eV": -4.55, "lower_mark_eV": -9.1, "upper_mark_eV": -0.6}, "H 1s": {"electrons_per_atom": 0.6, "centre_eV": -5.5, "lower_mark_eV": -9.5, "upper_mark_eV": -2.6}, "O 2p": {"electrons_per_atom": 4.7, "centre_eV": -3.96, "lower_mark_eV": -8.1, "upper_mark_eV": -1.0}, "Cl 3p": {"electrons_per_atom": 5.1, "centre_eV": -2.92, "lower_mark_eV": -6.1, "upper_mark_eV": -1.0}}, "shares_within_0.3_eV_of_the_valence_band_top_percent": {"C 2p": 76, "Cl 3p": 20, "O 2p": 3, "the rest": 1}, "shares_within_0.3_eV_of_the_conduction_band_bottom_percent": {"C 2p": 84, "O 2p": 6, "H 1s": 1, "Cl 3p": 1, "the rest": 8}, "shares_of_the_highest_filled_state_percent": {"C 2p": 74, "Cl 3p": 22, "O 2p": 3, "the rest": 1}, "shares_of_the_lowest_empty_state_percent": {"C 2p": 84, "O 2p": 6, "H 1s": 2, "Cl 3p": 1, "the rest": 8}}, "structure": {"cell": {"a": 7.103, "b": 7.721, "c": 10.701, "alpha": 94.88, "beta": 102.61, "gamma": 91.3}, "sites": [["C", "2i", 0.0094, 0.1669, 0.2084], ["C", "2i", 0.0359, 0.1044, 0.6901], ["C", "2i", 0.0246, 0.4704, 0.1655], ["C", "2i", 0.0234, 0.7989, 0.4145], ["C", "2i", 0.1078, 0.2998, 0.5389], ["C", "2i", 0.1008, 0.0037, 0.2558], ["C", "2i", 0.113, 0.3234, 0.2128], ["C", "2i", 0.1716, 0.5394, 0.8903], ["C", "2i", 0.1877, 0.8402, 0.8497], ["C", "2i", 0.2327, 0.1125, 0.7494], ["C", "2i", 0.2779, 0.6951, 0.899], ["C", "2i", 0.3018, 0.3053, 0.5993], ["C", "2i", 0.2926, 0.0147, 0.866], ["C", "2i", 0.365, 0.2123, 0.7052], ["H", "2i", 0.0569, 0.3718, 0.4565], ["H", "2i", 0.0388, 0.8623, 0.0908], ["H", "2i", 0.1102, 0.5899, 0.1713], ["H", "2i", 0.234, 0.0356, 0.3274], ["H", "2i", 0.2395, 0.425, 0.9285], ["H", "2i", 0.2362, 0.0457, 0.0407], ["H", "2i", 0.4035, 0.383, 0.5633], ["H", "2i", 0.4308, 0.7049, 0.9437], ["H", "2i", 0.4489, -0.0004, 0.887], ["H", "2i", 0.5167, 0.2163, 0.7529], ["O", "2i", 0.16, 0.9028, 0.1503], ["O", "2i", 0.2407, 0.1206, 0.9715], ["Cl", "2i", 0.2662, 0.7964, 0.4899], ["Cl", "2i", 0.361, 0.3381, 0.2758]], "relaxed_in": "r²SCAN+rVV10", "starting_structure": "a measured one from the Crystallography Open Database"}, "ground_state": {"method": "r²SCAN+rVV10", "program": "our DFT code", "energy_above_hull_meV_per_atom": 224, "magnetic_order": "none"}, "notes_on_the_results": {"notes": ["The remaining notes are on the crystal's structure and ground state.", "Its volume ends 6% smaller than in the measured structure from which it began. The calculation leaves out thermal and zero-point expansion."]}, "run_times": {"this_property": ["Our DFT code, r²SCAN+rVV10 single point with density of states (56 atoms, 48 k-points, 384-point k-mesh for the density of states): 2.5 min on 16 vCPUs (AMD EPYC)."]}}